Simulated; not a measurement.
{"formula": "PbEuI4", "space_group": "C2/m", "property": "effective masses", "method": {"name": "r²SCAN+rVV10 without spin–orbit coupling or phonons, as the bare bands' conductivity masses, averaged over each edge's carriers at 300 K", "program": "The DFT code and BoltzTraP2 26.3.1", "known_error": "We have no test on magnets or on bands as narrow as its holes', whose masses depend strongly on the functional, and whose real carriers often hop as small polarons."}, "notes": ["The layers lie in the bc plane.", "A carrier's mass is the harmonic mean over directions.", "The distance to the next band is the least at one k-point, among the states within 0.1 eV of the edge.", "A density-of-states mass is that of one band with both spins which would hold as many carriers.", "The moments are held in their order, which a real crystal may have lost at 300 K. Another order, even of nearly the same energy, can halve or double a heavy mass.", "Values are capped at 50 mₑ. A heavier mass is only rough, and the interpolation's noise can make it far too light.", "r²SCAN+rVV10 puts europium's filled 4f states too high, so the holes here may be theirs where a real crystal's aren't.", "Coordinates of k are in the reciprocal axes of the conventional cell.", "The remaining notes are on the crystal's structure and ground state.", "r²SCAN can make the volume of a compound of divalent Eu 5% too small.", "r²SCAN puts europium's filled 4f states too high, so the real gap may be much wider than r²SCAN's.", "The ground state's two gaps alone don't show whether spin–orbit coupling has inverted the bands.", "With spin–orbit coupling a gap in r²SCAN+rVV10 is usually too narrow, unless the bands are inverted, so it needn't be nearer the real one than the gap without.", "r²SCAN+rVV10 can choose the wrong magnetic order, or give one to a crystal that really has none."], "caution": "Some of these results are doubtful; see the notes after them.", "structure": {"cell": {"a": 16.109, "b": 4.602, "c": 8.003, "beta": 119.67}, "sites": [["Pb", "2a", 0, 0, 0], ["Eu", "2d", 0, 0.5, 0.5], ["I", "4i", 0.131, 0, 0.7977], ["I", "4i", 0.368, 0, 0.7011]], "relaxed_in": "r²SCAN+rVV10", "starting_structure": "a calculated one, made by putting other elements into a structure from the Materials Project or the Crystallography Open Database and relaxing it with the learned potential PET-OMat"}, "values": {"electron_mass_mₑ": 0.48, "electron_masses_by_direction_mₑ": {"along b": 0.24, "at 4° from the normal to the ab plane": 0.71, "at 4° from a": 1.8}, "electron_mass_within_layers_mₑ": 0.37, "electron_density_of_states_mass_mₑ": 0.5, "effective_density_of_conduction_states_at_300_K_per_cm3": 8.8e+18, "conduction_bottom_at": "zone-boundary point k = (1, 0, 0)", "distance_to_the_next_conduction_band_of_its_spin_eV": 0.51, "distance_to_the_conduction_bottom_of_the_other_spin_eV": 0.02, "hole_mass_mₑ": 28, "hole_masses_by_direction_mₑ": {"along b": 10, "at 27° from the normal to the ab plane": "over 50", "at 7° from [10−1]": "over 50"}, "hole_mass_within_layers_mₑ": 19, "hole_density_of_states_mass_mₑ": 14, "effective_density_of_valence_states_at_300_K_per_cm3": 1.4e+21, "valence_top_at": "Γ", "distance_to_the_next_valence_band_of_its_spin_eV": 0.0, "distance_to_the_valence_top_of_the_other_spin_eV": 2.32}, "ground_state": {"method": "r²SCAN+rVV10", "program": "dft", "energy_above_hull_meV_per_atom": 4, "magnetic_order": "ferromagnetic", "kind_of_order_is_decided_in_this_method": false}, "notes_on_the_results": {"notes": ["Spin–orbit coupling, which is left out, takes much of r²SCAN+rVV10's gap, so the real masses may be far from these, and even several times lighter.", "Holes, whose edge lies at Γ: 9.97 mₑ along b, 200 at 27° from the normal to the ab plane and 650 at 7° from [10−1], with a harmonic mean of 28.1. Within the layers the mass runs from 9.97 mₑ along b to 380 along c, with a harmonic mean of 19.4, or 16.6 with the heavier counted as 50. Their density-of-states mass, that of one band with both spins which would hold as many carriers as all their valleys do, is 14.5 mₑ. At the edge's own wavevector, the next band of its spin lies 0.04 eV lower. Among the states within 0.1 eV of the edge, that vertical distance falls to zero. The other spin's edge lies about 2.32 eV lower.", "The gap of these bands, 0.75 eV, is well under HSE06's, 2.57, so a light band's mass is probably too light.", "The remaining notes are on the crystal's structure and ground state.", "The magnetic order is undecided, since the lowest states are too close to rank with confidence."]}, "run_times": {"this_property": ["r²SCAN+rVV10 single point with band energies, 6 runs (6 atoms, 200 k-points, spin-polarised): from 16 s (bands at 320 k-points) to 44 s (bands at 264 k-points) on 16 vCPUs, summing to 3.1 min.", "BoltzTraP2, band interpolation and Boltzmann transport (6 atoms, 9 bands, 640 irreducible k-points): 47 s on 4 vCPUs (Intel Xeon).", "Together these used 53 vCPU-minutes."]}}